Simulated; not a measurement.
{"formula": "MnZn7", "space_group": "Fm-3m", "property": "magnetic moments under pressure", "method": {"name": "r²SCAN, from cells of slightly less and more volume with the shape and atoms relaxed, at 0 K", "program": "dft", "known_error": "In our tests of r²SCAN on three strongly magnetic metals, the net moment's fall with pressure was within 12% of the measured one in two of them, but three times too small in YFe₂, and in 29 crystals whose d ln m/d ln V was 1 or more, another meta-GGA found no magnetic order in half, and typically differed by a factor of two in the rest."}, "notes": ["The remaining notes are on the crystal's structure and ground state.", "A non-collinear magnetic order, of which none was calculated, may be lower.", "r²SCAN can give a metal moments that are too large, or that the real one lacks, and can choose the wrong order."], "caution": "The crystal's structure or ground state is in some doubt; see the notes after the results.", "values": {"log_moment_slope_with_log_volume": 0.97, "hydrostatic_bulk_modulus_GPa": 90.9}, "structure": {"cell": {"a": 7.64}, "sites": [["Mn", "4a", 0, 0, 0], ["Zn", "4b", 0.5, 0.5, 0.5], ["Zn", "24d", 0, 0.25, 0.25]], "relaxed_in": "r²SCAN", "starting_structure": "a calculated one from the Alexandria database"}, "ground_state": {"method": "r²SCAN", "program": "dft", "energy_above_hull_meV_per_atom": 12, "magnetic_order": "antiferromagnetic"}, "notes_on_the_results": {"notes": ["With 2% less and more volume (steps of 0.02 in ln V), and the shape and atoms relaxed, in the same magnetic order, the pressure changes by +1.92 and −1.72 GPa, which is a bulk modulus of 90.9 GPa.", "The integral of the spin density's size, which is 0.53 μB per atom, changes by −1.98% when squeezed and by +1.90% when stretched, so d ln m/d ln V is 0.97.", "The remaining notes are on the crystal's structure and ground state.", "In its magnetic order, a distortion strains the crystal by up to 0.9%, which is averaged out in the structure that is given."]}, "run_times": {"this_property": ["r²SCAN relaxation in a fixed cell, 5 runs (16 atoms, 500 k-points, spin-polarised, 1 step): 15 to 18 s each on 16 vCPUs (AMD EPYC), summing to 81 s."]}}